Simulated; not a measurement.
{"formula": "Se2O5", "space_group": "P2_1/c", "property": "point defect", "of": {"defect": "interstitial H"}, "method": {"name": "r²SCAN+rVV10 supercell at one k-point, searched from several starting structures in PBEsol, corrected for its size, and set against HSE06's band edges", "program": "VASP 6.6.1, with our DFT code for the band edges and the permittivity, and pydefect 0.10.1 for the correction", "known_error": "This sort of defect wasn't checked systematically, but donors' levels deeper than 0.1 eV were 0.4 eV from measured ones on average, and anion vacancies' 0.6 eV; formation energies were 0.5 eV off for Schottky and Frenkel pairs, nearly all in halides, and a like calculation of neutral oxygen vacancies was 0.8 eV off."}, "notes": ["Charges from +1 to −1 were calculated, in a supercell of 112 atoms whose images lie 11.4 Å apart. There, at one mean-value k-point, away from Γ, VASP relaxed 13 defect structures with PBEsol, and then, with r²SCAN+rVV10, the best at each charge that the defect held. A relaxation stops, often at its first step in the second functional, once it is predicted to gain under 4 meV more in the first or 8 meV in the second, and that gain is counted. One that runs out of steps may have up to 50 meV left. The size correction (after Kumagai and Oba) uses a static permittivity of 3.0 to 14.2 by axis.", "Only its likeliest places were calculated, so a lower one may have been missed. Only the nearest neighbours are listed, so longer bonds may be left out.", "The remaining notes are on the crystal's structure and ground state.", "The gap in r²SCAN+rVV10 is typically 20 to 30% too narrow, by our tests."], "caution": "Some of these results are doubtful; see the notes after them.", "structure": {"cell": {"a": 4.494, "b": 6.956, "c": 13.59, "beta": 92.37}, "sites": [["Se", "4e", 0.0015, 0.2033, 0.1291], ["Se", "4e", 0.1483, 0.2483, 0.8618], ["O", "4e", 0.2082, 0.6098, 0.8777], ["O", "4e", 0.2073, 0.154, 0.0384], ["O", "4e", 0.2062, 0.7567, 0.6408], ["O", "4e", 0.2332, 0.5167, 0.3446], ["O", "4e", 0.2476, 0.2103, 0.2294]], "relaxed_in": "r²SCAN+rVV10", "starting_structure": "a measured one from the Crystallography Open Database"}, "values": {"stable_charges": null, "transition_levels": null, "formation_energy_with_fermi_level_at_valence_band_top_eV": null, "formation_energy_with_fermi_level_in_mid_gap_eV": null}, "ground_state": {"method": "r²SCAN+rVV10", "program": "our DFT code", "energy_above_hull_meV_per_atom": 80, "magnetic_order": "none"}, "notes_on_the_results": {"notes": ["The band edges are HSE06's, by our DFT code, 4.7 eV apart. Aligned by the mean electrostatic potential, HSE06's valence-band top lies 0.59 eV below r²SCAN+rVV10's, and its conduction-band bottom 0.46 eV above r²SCAN+rVV10's, whose gap is 3.63 eV with the supercell's settings. Unless it is said below, a deep level stays put while those edges move, so its depth changes by that edge's shift.", "The defect's levels aren't settled, since at a charge of −1 a run didn't finish or didn't settle.", "The study goes on without counting those runs of the defect, so none of the numbers below is settled. As the Fermi level rises through the gap, the defect's charge goes from +1 to −1. (+1/−1) isn't settled: at a charge of 0, the search for a trapped hole found only one that has at most a quarter of its orbital on any one atom, and whose depth this method can't give. Such a carrier can still be a small polaron that one atom shares with its neighbours. By r²SCAN or r²SCAN+rVV10, with the self-interaction taken out, most that we examined had over two thirds of their orbital on seven atoms. Whatever that state's energy, the charges +1 and −1 cross 2.17 eV above the valence-band top and 2.51 eV below the conduction-band bottom, so the acceptor level is at least that deep. The charge of +1 may not be stable at all, since the state at a charge of 0 may lie lower.", "At a charge of +1, it has 1 O at 1.04 Å. At a charge of −1, it has 1 O at 0.98 Å, and one O atom has moved 1.5 Å towards it.", "Formation energy, not settled: 0.44 eV with the Fermi level in mid-gap (−1.56 eV at the valence-band top and −1.90 eV at the conduction-band bottom), with a chemical potential, counted from the element at 0 K, of −1.66 eV for H, in equilibrium with solid SeO₂ from the Materials Project and solid (H₃O)HSeO₄ from the Materials Project. By these energies the crystal can't form from O₂ at 1000 K and 1 bar (−1.10 eV for O), so, of the growths that its competing phases allow, the one that needs the least of that gas is taken, whether or not it is the best. Steam and other gaseous compounds are counted only as solids at 0 K, so in a crystal that hydrogen reduces easily the true energy is higher. Where the energy is below zero, the defect would form until it had moved the Fermi level. These energies put the crystal 71 meV per atom above its competing phases of other formulas, so it is taken as level with them, which narrows the chemical potentials' range or fixes them. From H₂ gas at 1000 K and 1 bar, whatever else that would form, H⁺ costs −2.51 eV with the Fermi level at the valence-band top.", "At a charge of −1 at least one starting structure didn't settle, or rearranged the whole cell, and is left out.", "These further numbers aren't settled. A state at a charge of 0 isn't counted, since a carrier might trap itself more deeply. If it is counted, then by r²SCAN+rVV10's own states, at +1, 0 and −1, the metastable (0/−1) lies 1.20 eV above the valence-band top. At a charge of 0 the search for a trapped hole found one that is bound by 1.77 eV, but only 24% of it lies on its leading atom. The distortion that traps the hole costs 1.13 eV, so that its light would peak at 1.77 eV.", "The remaining notes are on the crystal's structure and ground state.", "Learned potentials relaxed some other structures of this formula and put them higher, and DFT didn't calculate them, so one may still be lower."]}, "run_times": {"this_property": ["Our DFT code, r²SCAN single point, 2 runs (28 atoms): 18 s (24 k-points) and 27 s (96 k-points) on 4 vCPUs (Intel Xeon 6975P-C).", "Our DFT code, r²SCAN single point with band energies (28 atoms, 24 k-points, bands at 59 k-points): 3 s on one H100 GPU.", "Our DFT code, r²SCAN single point with band energies, 4 runs (28 atoms): from 24 s (24 k-points, bands at 23 k-points) to 48 s (70 k-points, bands at 4 k-points) on 4 vCPUs (Intel Xeon), summing to 2.4 min.", "Our DFT code, HSE06 single point with band energies (28 atoms, 18 k-points, bands at 4 k-points): 2.5 min on 16 vCPUs (AMD EPYC).", "Our DFT code, r²SCAN DFPT Γ-point phonons, permittivity and Born charges with their ground state (28 atoms, 24 k-points, further k-points of its own for the field's response): 80 s on 16 vCPUs (AMD EPYC).", "pydefect, finite-size charge corrections, 23 runs: 2 to 8 s each on 4 vCPUs, summing to 85 s.", "Its runs, timed or not, include those on the perfect crystal, and any on an element, but not those behind its hull of competing phases."]}}